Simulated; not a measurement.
{"film": "amorphous In–W oxide (In:W = 14:1)", "defect": "an oxygen vacancy", "series": "Oxygen vacancies in amorphous In–W oxide (In:W = 14:1), from site to site", "method": "Plane-wave PAW DFT in our DFT code, at the one k-point (¼, ¼, ¼) and at the film's own fixed lattice. r²SCAN found the structures, with the middle of a smooth cutoff at 330 eV in the searches and then at 540 eV. HSE06, DD-PBE0 and HISS are single points at those structures, at 510 eV. DD-PBE0 has 1/ε∞ = 0.24 of exact exchange, by the film's calculated ε∞, and HISS is a double range-separated hybrid. An even number of electrons was relaxed without spin, and then tested for a lower magnetic state in r²SCAN, but in the hybrids' single points only at saddles with a narrow gap, and where W has about a fifth or more of r²SCAN's highest filled level. \"HSE06, relaxed\" is no single point, but has each structure converged again in HSE06. At each charge DFT relaxed starting structures about the site, and for a full shell that stayed there a learned potential proposed more. The lowest form at the site was taken, which needn't be the lowest in the cell. Where hops were searched, it then settled, step by step, into any lower minimum that it reaches with its electrons kept, either over less than 0.2 eV or, if that minimum is no hop away, by a way no higher than its lowest hop. Values are for the settled form unless they say otherwise. No search was made for single electrons on one or two W ions, which r²SCAN may not hold. A vacancy lies at that O site of the perfect film which is left over when all O are matched to those by the least movement, so it can move while trapped electrons stay on some of the same metals. An ionised one often settles at another site, and its main level then includes that move. Annealing, which wasn't done, would let an ionised one find lower sites and the glass close up further about it, and so raise its levels. Where no other start held two electrons, some moved metals or an O by 1 to 3 Å to make room for them, and how fast such a form arises is unknown. A formation energy has the Fermi level at the conduction edge, counts O from ½O₂ and H from ½H₂ at rest, and has Kumagai and Oba's correction for a charge's images. A level (q/q′) is the Fermi level at which those charges tie. Levels are counted from the same method's conduction edge in the perfect cell, with its atoms at rest, so a negative one is in the gap and a positive one in the band. That edge is at Γ, from a 2×2×2 mesh. Electrons that spread over more than a quarter of the atoms are the band's, and give no value. Atoms' shares and charges, lengths and harmonic wavenumbers are r²SCAN's. A free energy adds the ideal gas and three modes for each atom that comes or goes, and no other change in the film's vibrations or edges. To see whether the glass itself had relaxed, each full shell's form was undone, with any missing O put back in the best of up to 25 holes. A form one hop away wasn't, and may include such a gain. It's the end of one of the lowest few hops, and others may end lower. A metal counts as bonded to O and to H within 2.65 and 2.45 Å for In and 2.55 and 2.25 Å for W. A bond to O is broken or made if it passes that by 0.15 Å on both sides. Coordinates are in Å from the O, the vacant site, the H or the middle of two H.", "film's_making": "The film is modelled by 6 cubic and periodic cells of 156 atoms, with no surface and no hydrogen of their own. They're fully oxidised (In at +3, W at +6), so no cation dopes them, and they have no carriers. A learned potential cooled each from a melt, at 30 K/ps from 1,900 to 700 K, at no pressure. Its cations began mixed at random, and cells so small can't show whether they would separate. 1 more of this film's cells was dropped for beginning to crystallise. r²SCAN relaxed the cells to zero pressure, though a cube keeps a shear stress, mostly of 1 to 2 GPa, and aged them: it put a vacancy (neutral, and +2) or a proton at each O, or a hydride beside each metal atom, relaxed, undid that and relaxed again, and kept forms that were over 0.04 eV lower with no O–O or metal–metal bond. A wider search can still find lower ones. A sputtered or ALD film isn't made so, and its structure may differ.", "known_errors": "A random sample of defects was repeated, across some tens of amorphous oxides of In or Sn with various other cations. At the same structures, 34 r²SCAN levels differed in VASP by 0.03 eV, and 70 formation energies by 0.05 (root mean squares; 2 and 4% of the gap). From each method's conduction edge, 136 levels lay on average 0.53 eV higher in r²SCAN than in the RPA with G₀W₀'s edge, and 0.38 higher in HSE06 (20 and 14% of G₀W₀'s gap). DD-PBE0's and HISS's differed from the RPA's by 2 and 4% of it (root mean squares), though their gaps are 19 and 23% wider. None of those was a one-electron level, or that of a hydroxyl's own search. The following tests are of the same methods in amorphous In–Ga–Zn oxides, and not in this film. At 34 sites r²SCAN's search was repeated with twice the effort and another seed. Of their 60 forms, 49 kept their energy within 0.05 eV. Seven came out lower, by up to 0.4 eV (about 30% of r²SCAN's gap), and four higher, by up to 0.75. Forms in five compositions were relaxed again in cells eight times as large, in r²SCAN at the lower cutoff and with no new search. Some bare vacancies then gave their electrons to the band, and fell by 0.4 to 1.5 eV (30% of r²SCAN's gap or more), so the small cell can hold forms that a film wouldn't. They were all three neutral ones whose filled level lay within 0.3 eV of the conduction edge, three of 13 from there to 0.7, and seven of nine at +1 within 0.6, but none of 13 deeper forms. With electrons kept at the defect, 39 levels moved by 0.05 eV (root mean square; 4% of that gap), and 81 formation energies by 0.06, but 20 others, in which more than five atoms move over 0.5 Å, by 0.18 (15%). Where the ionised vacancy barely stays at its site, how far it settles depends on the search. ", "lab_check": "Nothing that this method gives for defects in this film has been checked against measurements. Against six measured amorphous oxides with Sn or Mg, HSE06's gaps were on average 31% too narrow, and HISS's and DD-PBE0's 12 and 15% off (root mean squares). What follows is of the same method in oxides of In, Ga and Zn alone. We found no measured thermodynamic level or formation energy of this defect in an amorphous film, so those and their trends with composition are unchecked. In crystalline ZnO, each method makes the vacancy deep, with no stable +1 charge, as is observed. Its filled level's depth there was 32% (1.0 eV) less than its absorption peak's energy in HSE06, which misses our bar of 0.8 eV, and 9 to 11% less in DD-PBE0 and HISS. With no bar set, 53 neutral vacancies' filled levels in amorphous InGaZnO₄ were compared with the mean optical depths of states in two sorts of transistor, which were put down to vacancies only by comparison with DFT. On average HSE06's were 17 and 31% too shallow, DD-PBE0's 36 and 13% too deep, and HISS's within 15%. HSE06's gap of amorphous InGaZnO₄ is 21% under measured ones, and DD-PBE0's and HISS's are 8 to 9% over.", "cell": {"atoms": "In56 W4 O96", "side_Å": 12.7, "film's_density_g/cm³": 7.04}, "site": "cell 4, site 77 (InW2), an O that was chosen at random, apart from its cell's others, but its defect then led to a lower form of the cell, in which it needn't be a typical one", "that_O_in_the_perfect_film": {"its_metals_(and_how_many_O_each_has)": "W at 2.04 Å (6 O), W at 2.07 Å (6 O), In at 2.21 Å (6 O)", "Bader_charge_e": -1.27, "electron's_potential_energy_over_the_mean_at_O_eV": -0.27, "atoms_within_3.5_Å_xyz": "O 0.00 0.00 0.00; W -1.91 -0.11 0.69; W 1.63 -1.19 0.45; In 0.08 0.45 -2.16; O -2.24 -0.33 -1.27; O 1.82 -0.91 -1.65; O 1.00 -1.17 2.17; O -1.31 0.66 2.27; O 2.63 0.42 0.51; O 0.76 -2.68 -0.15; O -2.21 1.86 -0.01; O -1.89 -1.89 1.09; O 1.81 1.95 -1.82; In 2.10 2.44 0.53; O -0.63 -1.38 -3.08; O -1.20 2.07 -2.55"}, "cell's_gap_eV": {"r²SCAN": 1.34, "HSE06": 2.31, "DD-PBE0": 2.91, "HISS": 3.24, "HSE06, relaxed": 2.42}, "calculated_static_permittivity_in_the_correction": 18.3, "charges": [{"charge": "+2", "starting_structures": "24, of which 24 went to another place or bonding", "has_settled_at_another_O_site": {"its_metals_(and_how_many_O_each_has)": "In at 2.08 Å (6 O), W at 2.11 Å (6 O), In at 2.13 Å (5 O), In at 2.45 Å (6 O)", "Bader_charge_e": -1.29, "electron's_potential_energy_over_the_mean_at_O_eV": 0.09}, "from_the_chosen_site_Å": 2.89, "film's_change": {"furthest_move": "O by 2.99 Å", "move_over_0.5_Å": "7 O and 2 In", "bonds_broken": "10 In–O", "bonds_made": "9 In–O and 1 W–O"}, "atoms_within_3.5_Å_xyz": "O 0.69 -0.11 -1.31; O -1.14 -0.86 0.60; W 0.54 -1.80 0.40; In -1.60 1.21 0.79; O 1.14 -0.71 1.85; In -1.28 -0.59 -2.09; O 0.13 2.42 0.72; In 1.31 1.89 -1.27; O -0.36 -2.34 -1.23; O -2.09 1.34 -1.28; O 2.26 -1.95 -0.29; O 2.64 1.61 0.30; In 1.81 1.61 2.32; O -1.79 0.55 2.83", "formation_energy_eV": {"r²SCAN": 1.53, "HSE06": 1.77, "DD-PBE0": 2.31, "HISS": 2.96, "HSE06, relaxed": 1.87}, "of_which_the_images'_correction_in_r²SCAN_eV": 0.19}, {"charge": "+1", "starting_structures": "3, of which 3 gave electrons to the conduction band", "no_form": "r²SCAN found none here, and the hybrids weren't tried."}, {"charge": "0", "starting_structures": "32, of which 15 gave electrons to the conduction band, 1 went to another place or bonding and 2 trapped their charge elsewhere in the film", "trapped_electrons": {"of_the_highest_filled_level": "W with 6 O has 29% (and gains 0.54 e), W with 5 O has 17% (and gains 0.39 e)", "closest_of_those_metals": "W–W at 2.81 Å, against 3.71 in the perfect film"}, "has_settled_at_another_O_site": {"its_metals_(and_how_many_O_each_has)": "W at 1.85 Å (6 O), In at 2.23 Å (6 O), In at 2.44 Å (6 O)", "Bader_charge_e": -1.18, "electron's_potential_energy_over_the_mean_at_O_eV": -0.43}, "from_the_chosen_site_Å": 2.7, "film's_change": {"furthest_move": "O by 1.51 Å", "move_over_0.5_Å": "9 O, 4 In and 1 W", "bonds_broken": "10 In–O and 1 W–O", "bonds_made": "7 In–O and 2 W–O"}, "atoms_within_3.5_Å_xyz": "O 1.12 0.02 -0.98; W -0.41 -0.66 -1.92; In 1.96 -0.23 1.24; O -1.81 -0.91 1.40; O 0.70 1.15 2.20; O -1.03 1.12 -2.10; In -1.37 1.03 2.03; O 0.34 -2.32 -1.25; O -2.00 -1.33 -1.28; O -2.69 1.56 0.49; O 2.51 -1.90 0.10; W 2.24 -1.60 -1.81; O 2.78 1.77 0.49; In 1.20 3.05 1.03; O 1.23 -1.81 2.69", "trapped_electrons'_Kohn–Sham_level_eV": {"r²SCAN": -0.1, "HSE06": -0.63, "DD-PBE0": -1.23, "HISS": -1.28, "HSE06, relaxed": -0.76}, "formation_energy_eV": {"r²SCAN": 5.0, "HSE06": 4.74, "DD-PBE0": 4.76, "HISS": 5.21, "HSE06, relaxed": 4.77}, "formation_energy_at_the_chosen_site,_before_it_settles_eV": {"r²SCAN": 5.06, "HSE06": 4.98, "DD-PBE0": 4.97, "HISS": 5.59, "HSE06, relaxed": 5.0}}], "level_(+2/0)_from_the_conduction_edge_eV": {"r²SCAN": 1.74, "HSE06": 1.49, "DD-PBE0": 1.23, "HISS": 1.12, "HSE06, relaxed": 1.45}, "stable_charge_at_the_conduction_edge,_before_any_hop": {"r²SCAN": "+2", "HSE06": "+2", "DD-PBE0": "+2", "HISS": "+2", "HSE06, relaxed": "+2"}, "those_methods_agree_on_it": true, "notes": ["Adding this defect and undoing it lowered the cell by 1.42 eV in r²SCAN, so the search began again from the lower cell, in which the chosen O may have moved, and all values are counted from that.", "At charge 0, in r²SCAN, the highest filled level lies over the conduction edge or within 0.3 eV of it, so in a larger cell the band may take its electrons.", "At charge 0, r²SCAN's search found a way under 0.2 eV high on which it gives electrons to the conduction band.", "At charge 0, a start whose charge was trapped further off, and so doesn't count as this defect's, lay 1.6 eV lower in the search.", "At charge 0, the film doesn't go back once the defect is undone, but in r²SCAN stays 0.15 eV over where it began."], "note_on_the_runs": "A run of rough relaxations has up to four, with the time of all and the steps of the longest.", "run_times": ["rough r²SCAN relaxations of a search, in our DFT code, 143 runs (155 to 156 atoms): 59 to 3,167 s each on 4 vCPUs (AMD EPYC, Intel Xeon).", "relaxations with a learned potential, and not DFT, 6 runs (155 atoms): 6 to 14 s each on one shared H100.", "r²SCAN relaxation and single point, in our DFT code, 10 runs (155 to 156 atoms): 194 to 726 s each on 8 vCPUs (AMD EPYC, Intel Xeon).", "single points in HSE06, DD-PBE0, HISS, with the search for lower states, in our DFT code, 4 runs (155 to 156 atoms): 41 to 168 s each on one H100.", "HSE06 relaxation and single point, in our DFT code, 4 runs (155 to 156 atoms): 22 to 28 s each on one H100.", "the molecule O₂ in each method, in our DFT code (2 atoms): 331 s on 8 vCPUs (AMD EPYC 9755).", "r²SCAN force constants by finite differences, in our DFT code (156 atoms): 246 s on 8 vCPUs (AMD EPYC).", "single points in r²SCAN, HSE06, DD-PBE0, HISS, with the search for lower states, in our DFT code (156 atoms): 112 s on one H100.", "single points in HSE06, with the search for lower states, in our DFT code (156 atoms): 35 s on one H100."]}